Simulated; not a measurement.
{"formula": "CaNi4Bi12", "space_group": "Im-3", "property": "Bader charges", "method": {"name": "r²SCAN+rVV10, with Bader's analysis of the density", "program": "our DFT code", "known_error": "In our tests on over 100 crystals, our DFT code's and VASP's mean charges of an element differed by 0.01 e in the median, and by about 0.3 e at most, in perchlorates, where our DFT code's match a calculation with all the electrons."}, "notes": ["A Bader charge is not an oxidation state: in a salt it's usually smaller, and in an alloy it also counts how the atoms share the space.", "Our own script averages the atoms' charges, and gives any maximum of the density on a bond between two like atoms of a non-metal or metalloid to those atoms.", "Electrons between the atoms, as in an electride, count as an atom's unless the density has a maximum there.", "The values leave out spin–orbit coupling."], "structure": {"cell": {"a": 9.607}, "sites": [["Ca", "2a", 0, 0, 0], ["Ni", "8c", 0.25, 0.25, 0.25], ["Bi", "24g", 0, 0.1634, 0.3306]], "relaxed_in": "r²SCAN+rVV10", "starting_structure": "a calculated one from the Alexandria database"}, "values": {"mean_charges_e": {"Ca": 1.37, "Ni": -0.26, "Bi": -0.03}, "mean_basin_volumes_Å3": {"Ca": 16.1, "Ni": 14.8, "Bi": 30.7}}, "ground_state": {"method": "r²SCAN+rVV10", "program": "our DFT code", "energy_above_hull_meV_per_atom": 17, "magnetic_order": "none"}, "run_times": {"this_property": ["Our DFT code, r²SCAN+rVV10 single point with Bader charges (17 atoms, 6×6×6 k-mesh): 20 s on 16 vCPUs (Intel Xeon)."]}}